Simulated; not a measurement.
{"material": "amorphous Si₇₂H₂₃N₅ at 2.150 g/cm³", "nominal_atomic_percent": {"H": 23.0, "N": 5.0, "Si": 72.0}, "how_its_cells_were_made": "Learned potentials (NEPs) cooled 6 melts of about 121 atoms (starting temperature 2000 to 2300 K) at 4.5 to 78 K/ps, at the stated density. Of several coolings of each, the amorphous one of lowest energy was annealed by the learned potential PET-MAD. The amorphous ones were 6 from NEP89. VASP, in r²SCAN+rVV10 without spin, then relaxed each glass's atoms at 0 K. Springs hindered gas molecules from forming while it was hot. The density is an input. So fast a quench leaves far more dangling bonds than a real film has, and the composition may really crystallise or unmix.", "cell": "Number 2 of 6. One cell's values scatter about the glass's.", "atoms_in_the_cell": {"H": 28, "N": 6, "Si": 87}, "structure": {"method": "A learned potential's quench, last relaxed in r²SCAN+rVV10 by our DFT code.", "cubic_cell_side_angstrom": 12.544, "positions_angstrom": {"H": [[12.52, 6.42, 11.48], [8.43, 7.8, 11.25], [12.4, 2.59, 9.46], [9.73, 3.72, 12.38], [0.72, 8.41, 0.23], [6.04, 5.69, 11.44], [7.99, 2.54, 1.18], [7.27, 4.53, 7.49], [9.4, 3.54, 7.47], [0.87, 6.48, 0.89], [5.28, 6.67, 1.14], [6.8, 7.14, 4.27], [3.68, 4.84, 11.2], [9.26, 5.6, 9.7], [1.52, 4.21, 11.99], [3.02, 7.45, 11.53], [11.53, 4.97, 0.81], [4.34, 6.06, 9.59], [7.95, 3.67, 10.87], [12.51, 9.58, 10.35], [9.08, 7.12, 1.01], [7.78, 6.24, 9.41], [10.93, 7.92, 12.27], [11.03, 11.23, 9.37], [10.77, 3.8, 9.46], [5.75, 8.44, 11.67], [8.58, 4.7, 1.63], [11.96, 3.05, 11.76]], "N": [[6.84, 6.51, 9.08], [5.68, 3.82, 9.63], [5.38, 8.35, 10.72], [7.1, 11.63, 4.2], [3.59, 7.64, 2.44], [8.16, 8.5, 10.57]], "Si": [[10.62, 5.25, 9.17], [12.16, 6.71, 10.07], [9.91, 0.85, 10.89], [11.72, 4.12, 5.54], [5.22, 2.76, 2.83], [12.13, 1.99, 6.46], [7.18, 2.92, 9.83], [5.8, 6.03, 4.38], [3.21, 4.43, 6.27], [2.76, 8.49, 3.7], [10.77, 5.88, 6.91], [11.67, 6.93, 3.43], [9.99, 0.07, 3.11], [0.12, 7.28, 6.81], [6.53, 9.78, 7.87], [2.36, 0.7, 1.28], [10.48, 0.31, 6.7], [3.03, 1.06, 5.7], [6.86, 1.66, 1.61], [6.69, 0.65, 10.34], [11.38, 8.91, 9.61], [1.39, 4.83, 4.87], [6.69, 9.94, 4.41], [6.25, 0.17, 5.29], [12.01, 9.43, 7.41], [10.66, 2.56, 12.32], [1.07, 7.12, 4.71], [11.69, 11.09, 12.45], [1.16, 0.0, 9.13], [2.02, 10.5, 2.79], [11.86, 8.88, 0.38], [6.87, 5.95, 7.29], [0.87, 11.42, 4.54], [1.44, 6.51, 8.62], [11.19, 10.77, 3.99], [1.53, 10.52, 7.88], [1.35, 11.25, 0.69], [9.27, 9.84, 10.34], [11.01, 8.97, 2.52], [12.54, 5.6, 1.7], [0.82, 1.88, 2.55], [4.78, 8.3, 1.29], [2.35, 4.15, 8.39], [9.37, 1.42, 4.95], [5.09, 11.33, 0.47], [4.49, 0.85, 3.96], [6.72, 8.31, 9.65], [3.04, 12.48, 10.41], [4.47, 6.16, 2.49], [2.74, 8.54, 8.64], [8.21, 9.32, 6.24], [9.34, 11.39, 12.14], [2.97, 3.9, 12.1], [11.78, 12.1, 10.36], [5.2, 11.76, 7.21], [3.42, 1.64, 11.97], [8.7, 4.48, 3.1], [4.53, 8.42, 7.11], [8.26, 2.64, 7.82], [1.47, 4.09, 2.7], [5.62, 5.49, 10.03], [4.77, 0.62, 9.06], [10.44, 3.15, 3.79], [8.92, 7.92, 2.27], [9.4, 6.47, 4.0], [7.35, 10.77, 0.93], [3.65, 8.58, 10.79], [7.87, 11.45, 9.16], [4.73, 6.23, 6.41], [4.3, 9.6, 5.13], [10.34, 10.52, 6.15], [11.13, 1.78, 1.97], [8.76, 6.98, 6.2], [7.19, 2.22, 5.79], [2.92, 11.25, 6.13], [0.84, 2.25, 8.39], [3.61, 4.15, 1.79], [9.24, 0.7, 8.59], [6.74, 3.91, 4.2], [0.92, 1.18, 4.75], [6.88, 8.94, 2.29], [4.4, 2.95, 8.79], [5.62, 0.93, 12.35], [7.73, 12.24, 2.66], [3.18, 10.63, 11.8], [4.63, 2.61, 6.49], [3.9, 11.83, 2.41]]}}, "density": {"method": "It's an input.", "g_per_cm3": 2.15}, "pressure": {"method": "The static pressure at that density, in r²SCAN+rVV10 by our DFT code.", "known_error": "It was within 1.5 GPa of VASP's in 19 films. It depends on the quench, and isn't a prediction of a deposited film's stress.", "gpa": 1.8}, "thermal_conductivity": {"method": "Calculated by the harmonic theory of Allen and Feldman, in r²SCAN+rVV10 without spin, by our plane-wave PAW DFT code. That relaxed the cell's atoms again at its volume, to 0.003 eV/Å, and found its force constants by perturbation theory, at 500 eV and the k-point (¼, ¼, ¼). They were interpolated to 4×4×4 wavevectors. The long-ranged forces of the Born charges are left out in this cell, where the filled and empty levels at that k-point, which may be a defect's, lie within 0.5 eV, and the levels there are smeared by 0.05 eV. A mode's diffusivity sums its couplings to the others by the heat flux, and we gave that sum's delta function a Gaussian's standard deviation of 1.1 meV, which is four spacings of the lower half of the modes. The modes have Bose–Einstein statistics, and the structure is frozen at every temperature. Anharmonicity, the long free paths of sound waves, any electrons' heat and a film's interfaces are left out.", "known_error": "It failed its check, and can read far too low. For 17 films of silicon nitride, silicon and carbon at room temperature, it gave a median 0.7 of the measured value, and 0.4 to 1.0 for eight in ten. It told them apart no better than one constant does. Hydrogenated silicon came out at a third of the measured value, and a bulk diamond-like carbon at under a tenth. Three carbon films read 0.8 to 1.5 at room temperature, and 0.4 to 0.9 at 100 K.", "cautions": ["Some of these results are doubtful; see the notes after them."], "at_300_k_w_per_m_k": 0.581, "along_x_y_and_z_at_300_k_w_per_m_k": [0.64, 0.623, 0.481], "by_temperature_w_per_m_k": {"100 K": 0.365, "150 K": 0.466, "200 K": 0.524, "250 K": 0.559, "300 K": 0.581, "400 K": 0.607, "500 K": 0.62, "600 K": 0.627}, "notes_on_the_results": {"cautions": ["In this cell, halving or doubling the Gaussian changes the value at 100 K by 13%."]}}, "run_times": ["r²SCAN+rVV10 relaxation, perturbation theory and Allen–Feldman sums in our DFT code (121 atoms): 1,884 s on 16 vCPUs (AMD EPYC)."]}